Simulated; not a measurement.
{"formula": "ScAg2In", "space_group": "Fm-3m", "property": "phonon-limited electrical resistivity", "method": {"name": "Harmonic phonons and their coupling to the electrons by linear response in r²SCAN, without spin–orbit coupling, and then the Boltzmann equation, whose result our own script scales to the converged plasma energy", "program": "dft", "known_error": "In our tests it gave 0.35 to 1.6 times the measured resistivities of 37 compounds, and typically 0.85 times."}, "notes": ["The mesh of phonons stands for a supercell 12 Å wide. The electrons' smearing of 0.4 eV, with which the phonons were calculated, can hide a weak charge-density wave. For the sums over the Fermi surface, the phonons and their coupling were interpolated onto a much denser mesh.", "The wire is a square one along an edge of the cubic cell, whose walls scatter every electron diffusely. Wires in other directions may differ: in our two tests on cubic metals, they gave up to 7% more in NiAl, and about twice as much in ReO₃.", "In our tests on 20 superconductors, λ in r²SCAN was typically 1.5 times the value inferred from experiment."], "caution": "Some of these results are doubtful; see the notes after them.", "structure": {"cell": {"a": 6.74}, "sites": [["Sc", "4a", 0, 0, 0], ["Ag", "8c", 0.25, 0.25, 0.25], ["In", "4b", 0.5, 0.5, 0.5]], "relaxed_in": "r²SCAN", "starting_structure": "a measured one from the Crystallography Open Database"}, "values": {"resistivity_300K_microohm_cm": 20, "resistivity_rise_300K_percent_per_K": 0.35, "resistivity_77K_microohm_cm": 4.1, "resistivity_of_8nm_wire_along_best_of_three_axes_300K_microohm_cm": 34, "current_weighted_mean_free_path_300K_nm": 8.2, "drude_lifetime_300K_fs": 11, "electronic_thermal_conductivity_by_wiedemann_franz_300K_W_per_m_K": 36, "plasma_energy_eV": 4.7, "root_mean_square_fermi_speed_1e6_m_per_s": 0.63, "states_of_both_spins_at_fermi_level_per_eV_per_atom": 0.41, "electron_phonon_coupling_lambda": 0.34, "transport_electron_phonon_coupling": 0.39, "phonon_energy_below_which_half_of_the_transport_coupling_lies_meV": 7.9, "phonon_energy_below_which_half_of_the_resistivity_at_77K_lies_meV": 6.8}, "ground_state": {"method": "r²SCAN", "program": "dft", "energy_above_hull_meV_per_atom": 0, "magnetic_order": "none"}, "notes_on_the_results": {"notes": ["The density of states is averaged over much less than 0.1 eV, and a mean over that range differs from it.", "In μΩ cm, the resistivity is 1207 times the transport coupling, λ_tr, over the square of the plasma energy in eV, times 0.98 for how fully 300 K excites the phonons, and times 0.95 for the rest: the current favours the states that scatter least, and the bands change within kT of the Fermi level. The rise with temperature and the value at 77 K are by Ziman's formula, which at 77 K lay 10 to 80% above the full Boltzmann equation in our tests.", "The mean free path isn't scaled to the converged plasma energy, and its convergence with the mesh for the Fermi surface wasn't checked. With an eighth of the points on the mesh for the Fermi surface, the resistivity comes out 5% lower, and the wire's differs by under 1%. The density of states on the mesh for the Fermi surface is 3% above the converged one, so λ is probably about as much too high. The figure that is given for the states at the Fermi level is the converged one, and not the mesh's. The phonons' own mesh wasn't refined. At q = (0.5, 0.5, 0.5) in the reciprocal axes of the cell that is given, where a distortion would double the primitive cell, the phonons are merely interpolated, so an instability there could be missed."]}, "run_times": {"this_property": ["r²SCAN single point (4 atoms, 5×5×5 k-mesh): 5 s on 4 vCPUs (AMD EPYC).", "r²SCAN relaxation, 2 runs (4 atoms, 2 steps): 7 s (8×8×8 k-mesh) and 10 s (14×14×14 k-mesh) on 4 vCPUs (AMD EPYC).", "r²SCAN DFPT electron–phonon coupling with its ground state, Boltzmann resistivity and Eliashberg equations (4 atoms, 432 k-points, 16-point q-mesh, 16,000-point fine k- and q-mesh): 16 min on 16 vCPUs (AMD EPYC).", "Together these used 4.3 vCPU-hours."]}}